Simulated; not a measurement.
{"formula": "Pt14CuGa", "space_group": "Amm2", "property": "electric field gradients and quadrupole couplings", "method": {"name": "r²SCAN", "program": "dft", "known_error": "In our tests on 74 crystals, 83 quadrupole couplings of various elements lay typically 10% from the measured ones, and within 25% four times in five, though small ones can be far off."}, "notes": ["Spin–orbit coupling is left out, which can move the gradients at and beside Pt. In our tests it moved some heavy elements' by next to nothing, and Bi's in Bi₂Se₃ by over half."], "caution": "Some of these results are doubtful; see the notes after them.", "values": {"sites": null}, "structure": {"cell": {"a": 9.168, "b": 5.512, "c": 9.526}, "sites": [["Pt", "2a", 0, 0, 0], ["Pt", "2a", 0, 0, 0.4994], ["Pt", "4c", 0.2529, 0, 0.6712], ["Pt", "4c", 0.2539, 0, 0.1725], ["Pt", "4d", 0, 0.25, 0.7508], ["Pt", "4e", 0.5, 0.2495, 0.596], ["Pt", "8f", 0.2621, 0.2496, 0.9201], ["Cu", "2b", 0.5, 0, 0.3418], ["Ga", "2b", 0.5, 0, 0.8436]], "relaxed_in": "r²SCAN", "starting_structure": "a calculated one from the Alexandria database"}, "ground_state": {"method": "r²SCAN", "program": "dft", "energy_above_hull_meV_per_atom": 52, "magnetic_order": "none"}, "notes_on_the_results": {"notes": ["The gradients are for atoms at rest. Vzz is the tensor's principal value of largest size, in 10²¹ V/m², and η its asymmetry. A site's number counts its element's sites in the structure's order. None is given as a value, since a gradient at Pt didn't settle.", "At Pt1, Vzz = −3.75 along a and η = 0.71. A coarser mesh of k-points changes it by 7%.", "At Pt2, Vzz = −4.19 along a and η = 0.01. A coarser mesh of k-points changes it by 6%.", "At Pt3, Vzz = ±1.84 and η = 0.99. A coarser mesh of k-points changes it by 14%.", "At Pt4, Vzz = +2.18 along b (towards a neighbouring Pt) and η = 0.89. A coarser mesh of k-points changes it by 10%.", "The gradient at Pt5 didn't settle, since its Vzz of about +2.04 changes by 0.57 on a coarser mesh of k-points.", "At Pt6, Vzz = +5.44 towards a neighbouring Ga and η = 0.12.", "At Pt7, Vzz = −1.55 at 81° to its shortest bond (to Ga) and η = 0.74. A coarser mesh of k-points changes it by 17%.", "By Löwdin's projections, Pt1's d orbitals hold 8.98 electrons, and dxy + dx²−y² − (dxz + dyz)/2 − dz² is −0.16, with z along the axis of Vzz; Pt2's d orbitals hold 8.99 electrons, and dxy + dx²−y² − (dxz + dyz)/2 − dz² is −0.16, with z along the axis of Vzz; Pt6's d orbitals hold 8.99 electrons, and dxy + dx²−y² − (dxz + dyz)/2 − dz² is −0.06, with z along the axis of Vzz. These counts move charge from anions to cations, so they compare only between sites with like neighbours, and to about 0.03 electron. A positive imbalance makes Vzz more positive, but uneven p orbitals, which aren't counted, often outweigh it.", "Vzz at other sites: Cu +2.61, Ga −2.60.", "At another element's site that isn't called unsure, a coarser mesh of k-points may change the gradient by up to a quarter, or by 0.04 × 10²¹ V/m² where it is small.", "The remaining notes are on the crystal's structure and ground state.", "Started from a learned potential's guess instead, DFT relaxes the crystal into another form, with space group Amm2 and 15.14 Å³ per atom, which is 4 meV per atom lower."]}, "run_times": {"this_property": ["r²SCAN single point with electric field gradients, 2 runs (16 atoms, 800 eV cutoff): 2.2 min (360 k-points) and 6.8 min (864 k-points) on 16 vCPUs (Intel Xeon).", "r²SCAN single point (16 atoms, 1,008 k-points): 87 s on 16 vCPUs (Intel Xeon).", "Together these used 2.8 vCPU-hours."]}}